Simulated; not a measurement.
{"formula": "V2PtN", "space_group": "R-3m", "property": "optical response and colour of a metal", "method": {"name": "r²SCAN", "program": "dft", "known_error": "In our tests on 21 metals, its reflectance near 633 nm missed the measured one by 4 percentage points in the median, but by 19 to 28 in copper, TiN and AuAl₂, and in an earlier test by 38 in VN."}, "notes": ["The spectrum is that of independent particles, without local fields or spin–orbit coupling. The free electrons' damping isn't calculated, but taken as 0.1 eV. The transitions between bands are smeared by 0.1 eV, and their lifetimes, which would smooth peaks and dips, are left out.", "A reflectance is a flat surface's at normal incidence, and the colour is that of its mirror reflection in daylight. They and ε are means over polarisations. The film is free-standing and has that mean ε, and the sunlight is AM1.5G. The sphere is far smaller than the wavelength, and a value for a range is a mean over photon energy. The dip is the lowest clear local minimum from 390 to 750 nm, and its place is only rough.", "These are the figures of the magnetic order that is given, and can change much with that order. The plasma energy and colour can be far off if the moments are false.", "The lowest plasmon is taken as the first energy at which ε₁ rises through zero with an ε₂ under 2, or under 5 if that zero is sharp. The strongest peak of energy loss can lie far higher. Over 8 eV ε₁ often grazes zero, so the plasmon can be many eV wide, and another zero could have counted. Its energy hasn't been tested against measurement."], "caution": "The crystal's structure or ground state is in some doubt; see the notes after the results.", "structure": {"cell": {"a": 2.88, "c": 19.468}, "sites": [["V", "6c", 0, 0, 0.2216], ["Pt", "3a", 0, 0, 0], ["N", "3b", 0, 0, 0.5]], "relaxed_in": "r²SCAN", "starting_structure": "a calculated one from the Alexandria database"}, "values": {"unscreened_plasma_energy_of_free_electrons_eV": 5.04, "least_unscreened_plasma_energy_over_polarisations_eV": 3.04, "polarisation_of_plasmon_and_onset": "across c", "lowest_plasmon_eV": 11.55, "interband_onset_eV": null, "reflectance_percent": {"450 nm": 54, "550 nm": 67, "633 nm": 62, "650 nm": 62}, "permittivity_at_633_nm": {"ε1": -3.7, "ε2": 30}, "dip_in_reflectance": {"wavelength_nm": 630, "reflectance_percent": 62}, "interband_ε2": {"0.5 eV": 76, "0.75 eV": 46, "1 eV": 43, "1.25 eV": 40, "1.5 eV": 36, "2 eV": 30, "3 eV": 17, "5 eV": 9.1}, "plasmonic_quality_−ε1/ε2_at_633_nm": 0.12, "colour_CIELAB": {"L*": 84, "a*": -5, "b*": 8, "C*": 10}, "sunlight_absorbed_by_an_opaque_piece_percent": 35, "daylight_through_a_10_nm_film_percent": 16, "width_of_hyperbolic_range_eV": 0.0, "absorption_of_a_small_sphere_in_water_um2_per_um3": {"400 to 700 nm": 13, "700 to 1350 nm": 3.7}, "mean_interband_ε2_from_800_to_2500_nm": 45}, "ground_state": {"method": "r²SCAN", "program": "dft", "energy_above_hull_meV_per_atom": 90, "magnetic_order": "antiferromagnetic"}, "notes_on_the_results": {"notes": ["The free electrons' plasma energy is 5.04 eV (5.8 across c and 3.0 along c). The plasmon is given for light polarised across c, where the crystal conducts best. That polarisation's ε₁ first rises through zero at 6.98 eV, but with an ε₂ of 4.2 that is too damped to count as a plasmon. With such a loss a zero counts only if its width is under a fifth of its energy, and this one's width is 1.78 eV. The lowest zero that is sharp, or has little loss, is the plasmon at 11.55 eV.", "For light polarised across c, the ε₂ of the transitions between bands is already over 1 at 0.3 eV, the lowest energy that is looked at, so no onset is given. A clear window, in which it stays under 1 just above the plasmon, is looked for only where the plasmon lies under 5 eV.", "At 633 nm, depending on the polarisation, it reflects 63% across c and 59% along c, a contrast of 4 points.", "The absorption of a small sphere of it in water has no strong, clear peak between 0.5 and 5 eV, but rises to 57 μm² per μm³ by 5 eV. The sphere's plasmon needs ε₁ near −3.5 and a small ε₂.", "From 2.56 eV to 3.37 eV, ε₁ is negative for one polarisation and positive for another, and that is the widest of several such stretches. But to count as hyperbolic it has to be larger in size than ε₂ in both, and no such range is 0.05 eV wide. Within that stretch it comes nearest at 2.80 eV, where ε is −4.1 + 16i across c and 1.6 + 17i along c.", "The remaining notes are on the crystal's structure and ground state.", "DFT often gives a metal weak moments that the real one lacks, so this one's may not be real."]}, "run_times": {"this_property": ["r²SCAN single point with independent-particle optics (8 atoms, 2,888 k-points, 113 bands, k·p interpolation between the k-points, spin-polarised): 91 s on 16 vCPUs (AMD EPYC)."]}}